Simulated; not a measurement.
{"formula": "K2Sn(NH2)6", "space_group": "R-3", "property": "lattice thermal conductivity", "of": {"temperature_K": 300}, "method": {"name": "the phonons' Boltzmann equation with three-phonon, four-phonon and isotope scattering, and wave-like tunnelling between branches, on forces from r²SCAN", "program": "The DFT code, phono3py 4.13 and FourPhonon 1.3, with our own scripts for the force constants", "known_error": "In our tests near 300 K, some in PBEsol, crystals that were too anharmonic for this method or had imaginary modes came out at 0.3 to 4 times the measured value."}, "notes": ["The crystal is taken as perfectly ordered, and any mixing of its elements on one kind of site, as in a solid solution, would usually lower the conductivity, and greatly if their masses differ widely.", "Wavevectors q are in the reciprocal axes of the conventional cell.", "The values leave out spin–orbit coupling.", "The remaining notes are on the crystal's structure and ground state.", "The gap in r²SCAN is typically 20 to 30% too narrow, by our tests."], "caution": "Some of these results are doubtful; see the notes after them.", "values": {"conductivity_W_per_m_K": null}, "structure": {"cell": {"a": 6.317, "c": 20.026}, "sites": [["K", "6c", 0, 0, 0.178], ["Sn", "3a", 0, 0, 0], ["N", "18f", 0.003, 0.2795, 0.0657], ["H", "18f", 0.0421, 0.7636, 0.2957], ["H", "18f", 0.0692, 0.5534, 0.2584]], "relaxed_in": "r²SCAN", "starting_structure": "a calculated one from the Materials Project"}, "ground_state": {"method": "r²SCAN", "program": "dft", "energy_above_hull_meV_per_atom": 0, "magnetic_order": "none"}, "notes_on_the_results": {"notes": ["The conductivity isn't settled, since the calculation gives its phonons a mean width of 69.4% of their frequencies, counting none as over 100%, which is too wide for the method, whose limit is 8%. That width may be the method's error, since the crystal has stiff bonds, with phonons up to 3503 cm⁻¹, and where such bonds swing, as in a molecular ion, this method can overstate four-phonon scattering. Without four-phonon scattering, whose calculated rates are unsure once they are so high, the mean width would be 4.1%. The fitted force constants give no imaginary phonon.", "The solution itself came to 3.56 W/(m K), as a mean over directions. That and the figures below may be far off, and count as no values. In our tests, crystals that were too anharmonic mostly came out at 0.4 to 0.9 times their measured conductivities, but CuI at 4 times. The force constants were fitted to the forces in 68 randomly displaced supercells, with Born charges found by perturbation theory with r²SCAN.", "By direction, the solution came to 4.24 W/(m K) in the plane of a and b, and 2.20 along c.", "The heat capacity is 2.01 MJ/(m³ K). In displacements as large as classical thermal motion's, the cubic forces are 20% of the harmonic ones. The strongest bonds set that figure, which says little of a loosely held atom. Over all the modes, most of which carry little heat, the phonons' widths are on average 69.4% of their frequencies, and would be 4.1% without four-phonon scattering. Four-phonon collisions make 81% of the scattering of those that carry the heat.", "Half of the heat is carried by phonons below 35 cm⁻¹, and nine tenths below 68, in a spectrum that reaches 3503 and whose widest gap runs from 1562 to 3415. Half is carried by free paths of over 2.9 nm, in modes that hold 0.90% of the heat capacity. Half is carried by phonons that are faster than 2.3 km/s, and half by those that live longer than 1.3 ps. These medians follow whichever modes still carry the heat, so more scattering can raise them.", "By frequency, 7% of the heat is carried below 20 cm⁻¹, and from there, in steps of 10 cm⁻¹, the shares are 27, 20, 22, 11, 4, 2, 1 and 1%, with 4% above 100. By branch, counted from the lowest at each wavevector, the first 6 carry 26, 30, 36, 2, 1 and 2%, and the other 57 together 3%.", "These are the 8 modes with the largest shares of the heat on this mesh of 225 wavevectors, each with its number of equivalent wavevectors, its frequency, speed and lifetime, and their joint share: branch 3 at q = (1/5, 0, 0), ×6, 34 cm⁻¹, 2.9 km/s, 2.3 ps, 8.0%; branch 3 at q = (1/5, 0, 1/3), ×6, 45 cm⁻¹, 3.2 km/s, 1.7 ps, 5.8%; branch 3 at q = (0, 0, 1/3), ×2, 25 cm⁻¹, 4.4 km/s, 5.8 ps, 5.7%; branch 3 at q = (0, 1/5, 1/3), ×6, 41 cm⁻¹, 3.4 km/s, 1.3 ps, 5.2%; branch 2 at q = (1/5, 0, 0), ×6, 27 cm⁻¹, 2.8 km/s, 1.6 ps, 5.0%; branch 1 at q = (1/5, 0, 0), ×6, 13 cm⁻¹, 1.8 km/s, 3.2 ps, 4.3%; branch 2 at q = (1/5, 0, 1/3), ×6, 23 cm⁻¹, 1.9 km/s, 3.2 ps, 3.8%; branch 2 at q = (0, 1/5, 1/3), ×6, 25 cm⁻¹, 2.0 km/s, 2.7 ps, 3.6%. The modes nearest Γ also stand for the longer waves that the mesh misses, so their shares, and those of the lowest frequencies, depend on the mesh. The four-phonon rates are sampled at random, so the lifetime and share of a mode that is scattered mostly that way can be far off.", "It would be 40% higher without four-phonon scattering, the same with one isotope of each element, and the same by relaxation times. Tunnelling between modes gives 93% of it, or 3.3 W/(m K), which is left out of the shares of the heat above. In grains of 100 nm, whose walls scatter every phonon, it is 3.55 W/(m K), or 100% as much. That includes 3.3 W/(m K) of tunnelling, which was calculated again with the walls' scattering added to the modes' widths. Of the heat in those grains, tunnelling aside, half is carried below 36 cm⁻¹ and nine tenths below 69, and the lowest three branches carry 92%. With tunnelling, the conductivity within such a grain is 4.23 W/(m K) along a, 4.23 along b and 2.18 along c. Tunnelling isn't calculated again for the mean values without four-phonon scattering and with one isotope of each element, but is held at 3.3 W/(m K).", "By the fitted force constants, the lowest optical mode at Γ is 99 cm⁻¹, moving the atoms mostly perpendicular to c, with 67% of its kinetic energy on K and 25% on Sn; and the lowest mode of the waves that double the cell, at q = (1/2, 0, 1/2), is 26 cm⁻¹, with 41% of its kinetic energy on Sn, 28% on K and 27% on N. Under 40 cm⁻¹ the fit can be off by tens of cm⁻¹, and can hide a weak instability. A mode can be low because its atoms are heavy, so these shares needn't show which atom is held most loosely.", "At 300 K its phonons are strongly damped. Heat then also shifts their frequencies, which is left out, and can change the value by a third or more. The widths and the four-phonon share may be too high, and the conductivity too low, since the crystal has stiff bonds, with phonons up to 3503 cm⁻¹, and where such bonds swing, as in a molecular ion, this method can overstate four-phonon scattering. Hydrogen's zero-point motion is large, and its effect on the force constants is left out. In our test, r²SCAN gave LiH 1.5 times its measured conductivity, and NaH 3 times a pressed pellet's.", "In its harmonic spectrum, by frozen waves, a mode at Γ or on the zone's boundary is too soft, beside the calculation's noise, to be sure of its frequency or that it's real."]}, "run_times": {"this_property": ["Drawing of randomly displaced supercells: 2 s on 4 vCPUs (AMD EPYC).", "r²SCAN single point, 58 runs: from 6 s (63 atoms, 2×2×2 k-mesh) to 15 s (105 atoms, 2×2×2 k-mesh) on 16 vCPUs, summing to 8.2 min.", "r²SCAN single point, 14 runs: from 11 s to 16 s (both of those: 63 atoms, 4 k-points) on 4 vCPUs (AMD EPYC), summing to 3.3 min.", "r²SCAN DFPT permittivity and Born charges with their ground state (21 atoms, 81 k-points, further k-points of its own for the field's response): 11 s on 16 vCPUs (AMD EPYC).", "phono3py and FourPhonon, phonon Boltzmann transport with three-phonon scattering and randomly sampled four-phonon processes, after a fit of force constants to given forces (21 atoms, 225 three-phonon q-points): 3.2 min on 16 vCPUs (AMD EPYC).", "Together these used 3.3 vCPU-hours."]}}